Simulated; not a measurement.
{"formula": "Pd2PtGa", "space_group": "Fmmm", "property": "Bader charges", "method": {"name": "r²SCAN, with Bader's analysis of the density", "program": "our DFT code", "known_error": "In our tests on over 100 crystals, our DFT code's and VASP's mean charges of an element differed by 0.01 e in the median, and by about 0.3 e at most, in perchlorates, where our DFT code's match a calculation with all the electrons."}, "notes": ["A Bader charge is not an oxidation state: in a salt it's usually smaller, and in an alloy it also counts how the atoms share the space.", "Our own script averages the atoms' charges, and gives any maximum of the density on a bond between two like atoms of a non-metal or metalloid to those atoms.", "Electrons between the atoms, as in an electride, count as an atom's unless the density has a maximum there.", "The values leave out spin–orbit coupling."], "structure": {"cell": {"a": 7.436, "b": 7.727, "c": 8.269}, "sites": [["Pd", "8f", 0.25, 0.25, 0.25], ["Pd", "8h", 0, 0.1921, 0], ["Pt", "8g", 0.3105, 0, 0], ["Ga", "8i", 0, 0, 0.2457]], "relaxed_in": "r²SCAN", "starting_structure": "a calculated one from the Alexandria database"}, "values": {"mean_charges_e": {"Pd": -0.17, "Pt": -0.47, "Ga": 0.82}, "mean_basin_volumes_Å3": {"Pd": 15.4, "Pt": 17.6, "Ga": 10.9}}, "ground_state": {"method": "r²SCAN", "program": "our DFT code", "energy_above_hull_meV_per_atom": 8, "magnetic_order": "none"}, "run_times": {"this_property": ["Our DFT code, r²SCAN single point with Bader charges (8 atoms, 9×9×9 k-mesh): 28 s on 4 vCPUs (AMD EPYC)."]}}